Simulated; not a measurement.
{"formula": "Mn4InAlC2", "space_group": "P-6m2", "property": "magnetic ground state among collinear orders", "method": {"name": "r²SCAN", "program": "dft", "known_error": "On metals of V to Ni other than oxides and halides in our tests, it told rightly whether a magnet has a net moment or is an antiferromagnet in 82 of 96, made strong magnets' net moments 14% too large on average, and gave moments to 13 of 22 that have no magnetic order. Its competing phases and elements may have used any of our builds. Put on one zero, their energies agreed within 0.13 meV per atom in nine of ten, but about one magnetic run in fifty ended in another state."}, "notes": ["The moments are spins alone, and a site's is that within a sphere whose radius is about 0.4 of its atom's shortest bond.", "A label such as Mn1 counts that element's sites, in the structure's order.", "Plain r²SCAN's moments in the antiferromagnetic metals that we tested were about right where the measured ones are large, but 1 to 2 μB too high where those are about 2 μB or less. Plain r²SCAN also gives moments, small or large, to many metals that have no magnetic order."], "caution": "Some of these results are doubtful; see the notes after them.", "structure": {"cell": {"a": 2.94, "c": 12.933}, "sites": [["Mn", "2g", 0, 0, 0.3384], ["Mn", "2h", "1/3", "2/3", 0.1777], ["In", "1a", 0, 0, 0], ["Al", "1d", "1/3", "2/3", 0.5], ["C", "2i", "2/3", "1/3", 0.257]], "relaxed_in": "r²SCAN", "starting_structure": "a calculated one from the Open Quantum Materials Database"}, "values": {"magnetic_order": "antiferromagnetic", "kind_of_order_is_decided_in_this_method": true, "net_moment_μB_per_formula_unit": 0.0, "site_moments_μB": {"Mn1": [2.41, -2.41], "Mn2": [2.41, -2.41], "C": [0.28, -0.28]}, "list_of_orders": [{"order": "the ground state's order (spins opposed in none of the Mn1–Mn2 pairs at 2.71 Å, all of the Mn1–Mn1 pairs at 4.17 Å and all of the Mn2–Mn2 pairs at 4.63 Å)", "energy_meV_per_magnetic_atom": -22}, {"order": "spins opposed in none of the Mn1–Mn2 pairs at 2.71 Å, all of the Mn1–Mn1 pairs at 4.17 Å and none of the Mn2–Mn2 pairs at 4.63 Å", "energy_meV_per_magnetic_atom": -10.8}, {"order": "spins opposed in none of the Mn1–Mn2 pairs at 2.71 Å, none of the Mn1–Mn1 pairs at 4.17 Å and all of the Mn2–Mn2 pairs at 4.63 Å", "energy_meV_per_magnetic_atom": -8.4}, {"order": "parallel spins", "energy_meV_per_magnetic_atom": 0}, {"order": "spins opposed in all of the Mn1–Mn2 pairs at 2.71 Å, all of the Mn1–Mn1 pairs at 4.17 Å and all of the Mn2–Mn2 pairs at 4.63 Å", "energy_meV_per_magnetic_atom": 83}]}, "ground_state": {"method": "r²SCAN", "program": "dft", "energy_above_hull_meV_per_atom": 38}, "notes_on_the_results": {"notes": ["By their coarse meshes of k-points, the list's energies can be several meV off.", "Spins are parallel out to 3.98 Å, and opposed in all of the Mn1–Mn1 pairs at 4.18 Å and in all of the Mn2–Mn2 pairs at 4.60 Å. The spins form (001) layers 2.1 to 4.6 Å apart, two up and two down.", "This is the lowest state found from 24 collinear starts. The list's distances and energies, per Mn, are from rougher runs with fewer k-points, on the structure relaxed from parallel spins. With the two compared states relaxed and with the full k-points, this state lies 23 meV per Mn below parallel spins. The list leaves out further states, from +39 up."]}}